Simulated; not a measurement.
{"formula": "Tl2Np2TiS6", "space_group": "C2/m", "property": "magnetic ground state among collinear orders", "method": {"name": "r²SCAN+rVV10", "program": "dft", "known_error": "On compounds of Ce, Yb and the actinides in our tests, it told rightly whether a magnet has a net moment or is an antiferromagnet in 29 of 41, and gave moments to 30 of 43 that have no magnetic order."}, "notes": ["The moments are spins alone, and a site's is that within a sphere whose radius is about 0.4 of its atom's shortest bond.", "A label such as S1 counts that element's sites, in the structure's order.", "The values with spin–orbit coupling rest on a further run, with no atom moved and the spins started along c. All the others leave it out. A small change in an actinide's spin doesn't show that the coupling matters little.", "The polarisation is averaged over about 0.1 eV.", "A partly filled 5f shell has several states in r²SCAN, and a calculation can end in one that is up to 0.1 eV per atom above the lowest, with another gap and another ranking of the magnetic orders.", "The moments on neptunium are the spins alone, without the orbital moment, which opposes the spin and is usually as large or larger. The real moments on neptunium, and their order, may be quite different, or they may vanish.", "r²SCAN+rVV10 can give a metal moments that are too large, or that the real one lacks, and can choose the wrong order."], "caution": "Some of these results are doubtful; see the notes after them.", "values": {"magnetic_order": "ferromagnetic", "kind_of_order_is_decided_in_this_method": true, "net_moment_μB_per_formula_unit": 8.0, "magnetisation_T": 0.32, "site_moments_μB": {"Np": 3.46, "Ti": 0.38, "S1": -0.04, "S2": -0.04}, "spin_polarisation_at_fermi_level_percent": 100, "whole_band_gap_of_the_insulating_spin_eV": 1.71, "with_spin_orbit": {"sizes_of_spin_moments_μB": {"Np": 3.31, "Ti": 0.44}, "net_spin_moment_μB_per_formula_unit": 7.73}, "without_it_on_the_same_k_points": {"sizes_of_spin_moments_μB": {"Np": 3.46, "Ti": 0.38}, "net_spin_moment_μB_per_formula_unit": 8.0}, "list_of_orders": [{"order": "parallel spins", "energy_meV_per_magnetic_atom": 0}, {"order": "spins opposed in all of the Np–Np pairs at 3.86 Å and none at 3.91 Å (no moment on Ti)", "energy_meV_per_magnetic_atom": 7.7}, {"order": "spins opposed in none of the Np–Np pairs at 3.86 Å and all at 3.91 Å (0.1 μB on Ti)", "energy_meV_per_magnetic_atom": 14.5}]}, "structure": {"cell": {"a": 6.779, "b": 11.617, "c": 7.734, "beta": 107.51}, "sites": [["Tl", "4g", 0, 0.1726, 0], ["Np", "4h", 0, 0.3337, 0.5], ["Ti", "2c", 0, 0, 0.5], ["S", "4i", 0.2326, 0, 0.3033], ["S", "8j", 0.2197, 0.1514, 0.6937]], "relaxed_in": "r²SCAN+rVV10", "starting_structure": "a calculated one from the Alexandria database"}, "ground_state": {"method": "r²SCAN+rVV10", "program": "dft", "energy_above_hull_meV_per_atom": 68}, "notes_on_the_results": {"notes": ["By their coarse meshes of k-points, the list's energies can be several meV off.", "This is the lowest state found from 13 collinear starts. The list's distances and energies, per Np or Ti atom, are from rougher runs with fewer k-points, on the structure relaxed from parallel spins. With the two compared states relaxed and with the full k-points, the best other state lies 8.2 meV per Np or Ti atom higher. The gap depends on the magnetic order: on the k-points of the final runs in r²SCAN+rVV10, an order with opposed spins at +8.2 meV per Np or Ti atom has a gap of about 0.6 eV, where the given order has none. The list leaves out further states, from +15.3 up.", "It is a half-metal, with its gap in the minority spin. r²SCAN puts the filled 5f levels of neptunium too high and the empty ones too low, which can close a gap, and then makes its magnetic order and spin polarisation unreliable.", "The ground state's bands, in r²SCAN+rVV10, touch or overlap only slightly, and that functional can close a real gap.", "Spin–orbit coupling takes the ground state's density of states at the Fermi level from 0.06 to 0.16 per eV per atom."]}}